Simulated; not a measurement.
{"formula": "Sc2PtZn2", "space_group": "Cmmm", "property": "orbital make-up of the electronic states", "method": {"name": "r²SCAN, with Löwdin's projections of the states", "program": "our DFT code", "known_error": "In our tests on 61 crystals, our DFT code and VASP agreed within 0.05 eV on a centre and 1 point on a share nine times in ten, but another choice of orbitals often changes a share by 10 to 60% of itself, and typically moves a centre by 0.1 eV, or by 0.3 for an early metal's d and 0.7 for a metal's p."}, "notes": ["Our DFT code projects the states on free atoms' orbitals, made orthogonal by Löwdin's method, and our own script averages over energy, so counts and shares are approximate.", "A shell's centre is the mean energy of the middle 80% of its filled states, over all its element's atoms, and its marks are the means around their 10% and 90% points. Its count includes its share of the bonds, so a formally empty shell has one too.", "In our tests against measurement (in arXiv:1505.05245 and arXiv:2007.11150), r²SCAN put the d states of Zn and Cd 1.6 to 3.2 eV too high.", "Energies are from the Fermi level, and states are counted down to −12 eV, or −17 for Sc 3d and Zn 3d. A shell may have gaps between its marks, so its centre is a mean and needn't be a level. Weight in a distant band can pull a mark far out, and the centre too.", "Densities of states are of both spins, and are converged to about 5%, except beside narrow peaks and in dips. Those at the Fermi level are averaged over about 0.1 eV, so beside a steep edge they take in its tail.", "The rest of the states lies in shells that aren't named, such as most elements' outer s, or in no orbital, as between the atoms. Most metals' empty p shells aren't projected on, so their neighbours' counts and shares take in part of that weight.", "The d shell of Sc is wide enough to take in part of the neighbours' states, so its weight in the filled states and at the Fermi level can be too high.", "These states are calculated without spin–orbit coupling, which would split Pt 5d."], "values": {"filled_shells": {"Sc 3d": {"electrons_per_atom": 2.0, "centre_eV": -2.1, "lower_mark_eV": -5.3, "upper_mark_eV": -0.3}, "Pt 5d": {"electrons_per_atom": 9.1, "centre_eV": -3.57, "lower_mark_eV": -4.6, "upper_mark_eV": -2.4}, "Zn 3d": {"electrons_per_atom": 9.9, "centre_eV": -7.48, "lower_mark_eV": -7.9, "upper_mark_eV": -7.0}}, "states_at_the_fermi_level_per_eV_per_atom": 0.51, "mean_states_per_eV_per_atom_in_ranges_from_the_fermi_level": {"−1.5 to 0 eV": 0.55, "−0.3 to 0 eV": 0.54, "0 to 0.3 eV": 0.57, "0 to 1.5 eV": 0.75}, "shares_at_the_fermi_level_percent": {"Sc 3d": 59, "Pt 5d": 10, "Zn 3d": 1, "the rest": 30}, "states_at_the_fermi_level_per_eV_per_atom_of_its_element": {"Sc 3d": 0.74, "Pt 5d": 0.26, "Zn 3d": 0.011}}, "structure": {"cell": {"a": 4.053, "b": 13.35, "c": 3.16}, "sites": [["Sc", "4i", 0, 0.1112, 0], ["Pt", "2c", 0.5, 0, 0.5], ["Zn", "4j", 0, 0.3004, 0.5]], "relaxed_in": "r²SCAN", "starting_structure": "a calculated one from the Alexandria database"}, "ground_state": {"method": "r²SCAN", "program": "our DFT code", "energy_above_hull_meV_per_atom": 93, "magnetic_order": "none"}, "notes_on_the_results": {"notes": ["Within 1.5 eV of the Fermi level the density of states, per eV and atom and averaged over about 0.1 eV, is highest (1.08) at +0.45 eV. Within 1.5 eV of the Fermi level it is lowest (0.36) at the lower end of that range."]}, "run_times": {"this_property": ["Our DFT code, r²SCAN single point with density of states (5 atoms, 891 k-points, 6,069-point k-mesh for the density of states): 25 s on 16 vCPUs (Intel Xeon)."]}}